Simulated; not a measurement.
{"formula": "BaWO4", "space_group": "I4_1/a", "property": "point defect", "of": {"defect": "Cl on O's site"}, "method": {"name": "HSE06 supercell at one k-point, with the atoms held where r²SCAN left them after a search in PBEsol, and corrected for its size", "program": "VASP 6.6.1, with our DFT code for the band gap and the permittivities, and pydefect 0.10.1 for the correction", "known_error": "Twenty donors' levels were 0.13 eV from measured ones on average, but the eight deeper than 0.1 eV were 0.3 off and the worst 1.2."}, "notes": ["Charges from +1 to −1 were calculated, in a supercell of 60 atoms whose images lie 10.9 Å apart. There, at one mean-value k-point, away from Γ, VASP relaxed nine defect structures with PBEsol, and then, with r²SCAN, the best at each charge that the defect held. A relaxation stops, often at its first step in the second functional, once it is predicted to gain under 4 meV more in the first or 8 meV in the second, and that gain is counted. One that runs out of steps may have up to 50 meV left. The size correction (after Kumagai and Oba) uses a static permittivity of 7.6 to 9.2 by axis. Of two sites it is on the one that is lowest at a charge of +1, by 0.00 eV in PBEsol. Its other charges were started only there, and on another site its levels may differ.", "Only the nearest neighbours are listed, so longer bonds may be left out.", "The remaining notes are on the crystal's structure and ground state.", "In a wide-gap oxide of Ti, V, Nb, Ta, Mo or W, the gap in r²SCAN is typically 0 to 15% below the measured edge of absorption, by our tests."], "caution": "Some of these results are doubtful; see the notes after them.", "structure": {"origin_choice": 2, "cell": {"a": 5.644, "c": 12.683}, "sites": [["Ba", "4a", 0, 0.25, 0.125], ["W", "4b", 0, 0.25, 0.625], ["O", "16f", 0.125, 0.0197, 0.7036]], "relaxed_in": "r²SCAN", "starting_structure": "a calculated one from the Materials Project"}, "values": {"host_band_gap_eV": 6.32, "stable_charges": [1, 0, -1], "transition_levels": [{"charges": "+1/0", "above_valence_band_eV": 3.9, "below_conduction_band_eV": 2.42}, {"charges": "0/-1", "above_valence_band_eV": 5.37, "below_conduction_band_eV": 0.94}]}, "ground_state": {"method": "r²SCAN", "program": "our DFT code", "energy_above_hull_meV_per_atom": 0, "magnetic_order": "none"}, "notes_on_the_results": {"notes": ["VASP then ran HSE06 on three of the defect's structures and on the perfect cell, with the atoms held. Those are the states that were stable in r²SCAN or might become so, and the hybrid hasn't tested any other charge. The valence-band top is the perfect cell's highest level, moved by r²SCAN's step from its k-point to the true top, and the gap of 6.3 eV is HSE06's by our DFT code. These values leave out spin–orbit coupling, which narrows the ground state's gap by 0.05 eV.", "As the Fermi level rises through the gap, the defect's charge goes from +1 to 0, then −1. (+1/0) lies 3.90 eV above the valence-band top and 2.42 eV below the conduction-band bottom. (0/−1) lies 5.37 eV above the valence-band top and 0.94 eV below the conduction-band bottom.", "Counting from the valence-band top, the study from r²SCAN's energies, in the same gap, has (+1/0) at 4.00 eV; (0/−1) at 5.33 eV.", "At a charge of +1, it has 1 W at 2.36 Å and 2 Ba at 3.09 Å, where O had 1 W at 1.78 Å and 2 Ba at 2.75 to 2.79 Å, and lies 0.3 Å off the site, and one W atom has moved 0.8 Å away from the defect's site. At a charge of 0, with one unpaired electron and 87% of the atoms' spin on one W, it has 1 W at 2.44 Å and 2 Ba at 3.07 to 3.12 Å, where O had 1 W at 1.78 Å and 2 Ba at 2.75 to 2.79 Å, and lies 0.3 Å off the site, and one W atom has moved 1.0 Å away from the defect's site. At a charge of −1, it has 1 W at 2.54 Å, 2 O at 2.97 to 3.00 Å and 2 Ba at 3.06 Å, where O had 1 W at 1.78 Å, 2 Ba at 2.75 to 2.79 Å and 2 O at 2.89 to 2.96 Å, and lies 0.3 Å off the site, and one W atom has moved 1.0 Å away from the defect's site.", "At a charge of −1, HSE06 leaves a force of 0.7 eV/Å, net of any in the perfect cell, on an atom, so that state might gain up to some tenths of an eV by relaxing.", "In the study in r²SCAN, the last electron at a charge of −1 is bound hardly more deeply, if at all, than one that traps itself in the perfect crystal, which gains 1.01 eV with its self-interaction avoided. So it may belong or pass to the host, and that charge may not be stable. In such a compound of W, HSE06's gap may be too wide as well as too narrow, and the levels' depths err with it.", "The remaining notes are on the crystal's structure and ground state.", "The crystal's relaxation began in space group C2/c with 12 atoms in the primitive cell, and ended within 0.03 Å of the higher symmetry of space group I4_1/a."]}, "run_times": {"this_property": ["Our DFT code, r²SCAN single point, 2 runs (12 atoms): 8 s (45 k-points) and 17 s (180 k-points) on 4 vCPUs (AMD EPYC).", "Our DFT code, HSE06 single point with band energies (12 atoms, 32 k-points, bands at 6 k-points): 72 s on 16 vCPUs (AMD EPYC).", "Our DFT code, r²SCAN single point with band energies (12 atoms, 112 k-points, bands at 4 k-points): 10 s on 4 vCPUs (AMD EPYC).", "Our DFT code, r²SCAN DFPT Γ-point phonons, permittivity and Born charges with their ground state (12 atoms, 45 k-points, further k-points of its own for the field's response): 12 s on 16 vCPUs (AMD EPYC).", "pydefect, finite-size charge corrections, 10 runs: 2 to 3 s each on 4 vCPUs (AMD EPYC), summing to 28 s.", "Its runs, timed or not, include those on the perfect crystal, and the semilocal search for the defect's structures."]}}